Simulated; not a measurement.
{"formula": "Sr2Rh4SnSb3", "space_group": "P-4m2", "property": "magnetic ground state among collinear orders", "method": {"name": "r²SCAN", "program": "dft", "known_error": "On metals with no moment on V to Ni or in an f shell in our tests, it told rightly whether a magnet has a net moment or is an antiferromagnet in 4 of 7, gave moments to 7 of 18 that have no magnetic order, and made weak magnets' moments several times too large. Its competing phases and elements may have used any of our builds. Put on one zero, their energies agreed within 0.13 meV per atom in nine of ten, but about one magnetic run in fifty ended in another state."}, "notes": ["The moments are spins alone, and a site's is that within a sphere whose radius is about 0.4 of its atom's shortest bond.", "A label such as Rh1 counts that element's sites, in the structure's order.", "The values with spin–orbit coupling rest on a further run, with no atom moved and the spins started along c. All the others leave it out.", "The polarisation is averaged over about 0.1 eV."], "caution": "Some of these results are doubtful; see the notes after them.", "values": {"magnetic_order": "ferromagnetic", "kind_of_order_is_decided_in_this_method": false, "net_moment_μB_per_formula_unit": 0.57, "magnetisation_T": 0.03, "site_moments_μB": {"Rh1": 0.27, "Rh2": 0.27}, "spin_polarisation_at_fermi_level_percent": 6, "with_spin_orbit": {"sizes_of_spin_moments_μB": {"Rh": {"from": 0.0, "to": 0.28}}, "net_spin_moment_μB_per_formula_unit": 0.62}, "without_it_on_the_same_k_points": {"sizes_of_spin_moments_μB": {"Rh": {"from": 0.0, "to": 0.29}}, "net_spin_moment_μB_per_formula_unit": 0.64}, "list_of_orders": [{"order": "parallel spins", "energy_meV_per_magnetic_atom": 0}, {"order": "spins opposed in all of the Rh1–Rh1 pairs at 10.74 Å", "energy_meV_per_magnetic_atom": 0.5}, {"order": "no moments", "energy_meV_per_magnetic_atom": 3.4}]}, "structure": {"cell": {"a": 4.529, "c": 10.736}, "sites": [["Sr", "2g", 0, 0.5, 0.2484], ["Rh", "1a", 0, 0, 0], ["Rh", "1b", 0.5, 0.5, 0], ["Rh", "2g", 0, 0.5, 0.6282], ["Sn", "1c", 0.5, 0.5, 0.5], ["Sb", "1d", 0, 0, 0.5], ["Sb", "2g", 0, 0.5, 0.8722]], "relaxed_in": "r²SCAN", "starting_structure": "a calculated one from the Alexandria database"}, "ground_state": {"method": "r²SCAN", "program": "dft", "energy_above_hull_meV_per_atom": 0}, "notes_on_the_results": {"notes": ["By their coarse meshes of k-points, the list's energies can be several meV off.", "The magnetic order is undecided, since the lowest states are too close to rank with confidence. One of them has opposed spins and no net moment, and the values are for another. DFT often gives a metal weak moments that the real one lacks, so this one's may not be real.", "This is the lowest state found from 12 collinear starts. The list's distances and energies, per magnetic atom, are from rougher runs with fewer k-points, on the structure relaxed from parallel spins. With the full k-points, and relaxed only where that promised a gain, the best other state lies 0.5 meV per magnetic atom higher. The atoms that count as magnetic here are half of the Rh."]}}